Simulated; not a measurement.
{"formula": "Y3Ni2Ru", "space_group": "P4/mmm", "property": "plasma frequency and Fermi velocity", "method": {"name": "r²SCAN", "program": "The DFT code and BoltzTraP2 26.3.1", "known_error": "In our tests on 28 metals, its plasma frequencies missed the measured ones by 13% in the median and were mostly too high, most of all in the magnets Fe and FeSn, at 1.7 and 2.6 times the measured."}, "notes": ["BoltzTraP2 interpolated the bands from 424 irreducible k-points. The sums over the Fermi surface are at 300 K, without spin–orbit coupling. The plasma frequency is Drude's, unscreened. All electrons are taken to have one mean free path λ, which isn't calculated. Correlations that make electrons heavier are left out."], "values": {"plasma_frequency_eV": 4.38, "rms_fermi_velocity_1e5_m_per_s": 5.26, "resistivity_times_mean_free_path_1e-16_ohm_m2": 14.4, "lowest_plasma_frequency_eV": 3.78, "highest_plasma_frequency_eV": 5.39, "resistivity_times_mean_free_path_along_best_axis_1e-16_ohm_m2": 10.3, "resistivity_times_mean_free_path_along_worst_axis_1e-16_ohm_m2": 18.0}, "structure": {"cell": {"a": 3.377, "c": 10.133}, "sites": [["Y", "1a", 0, 0, 0], ["Y", "2g", 0, 0, 0.3343], ["Ni", "2h", 0.5, 0.5, 0.1638], ["Ru", "1d", 0.5, 0.5, 0.5]], "relaxed_in": "r²SCAN", "starting_structure": "a calculated one from the Alexandria database"}, "ground_state": {"method": "r²SCAN", "program": "dft", "energy_above_hull_meV_per_atom": 21, "magnetic_order": "none"}, "notes_on_the_results": {"notes": ["The plasma frequency is 3.78 eV in the ab plane and 5.39 along c, with a root mean square of 4.38. On their own k-mesh, these sums have 0.51 states per eV and atom at the Fermi level.", "The resistivity times λ is 18.0 × 10⁻¹⁶ Ω m² in the ab plane and 10.3 along c, with a harmonic mean of 14.4."]}, "run_times": {"this_property": ["r²SCAN single point with band energies, 2 runs (6 atoms, 384 k-points): 12 s (bands at 72 k-points) and 13 s (bands at 180 k-points) on 4 vCPUs (AMD EPYC).", "r²SCAN single point with band energies, 3 runs (6 atoms, 384 k-points): from 6 s to 11 s (both of those: bands at 320 k-points) on 16 vCPUs (AMD EPYC), summing to 27 s.", "BoltzTraP2, band interpolation and Boltzmann transport, 3 runs (6 atoms): from 5 s (4 bands, 72 irreducible k-points) to 6 s (5 bands, 424 irreducible k-points) on 4 vCPUs (AMD EPYC), summing to 17 s.", "Together these used 10 vCPU-minutes."]}}